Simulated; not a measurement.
{"formula": "TiSi2", "space_group": "Fddd", "property": "the elastic constants, and the bulk, shear and Young's moduli", "method": {"name": "small strains, starting from the crystal as relaxed in BEEF-vdW", "program": "VASP 6.6.1", "run_in": "BEEF-vdW", "as_run": ["VASP strained the relaxed crystal, in BEEF-vdW."], "in_general": "The cell is strained slightly along each independent direction, its atoms are relaxed, and the elastic constants are read from the stresses, in the ground state's own method and magnetic order. The moduli are Hill's means for a dense polycrystal at 0 K. They say how a perfect crystal gives at first, and nothing of when it yields or breaks. Our DFT code, VASP or ABINIT gives the forces and stresses, and our own scripts fit the constants to them. Outside our DFT code they also relax the atoms, and they correct VASP's stress for its cutoff."}, "notes": ["VASP strained the relaxed crystal, in BEEF-vdW."], "structure": {"origin_choice": 2, "cell": {"a": 4.791, "b": 8.223, "c": 8.551}, "sites": [["Ti", "8a", 0.125, 0.125, 0.125], ["Si", "16f", 0.125, 0.4621, 0.125]], "relaxed_in": "BEEF-vdW", "starting_structure": "a measured one from the Crystallography Open Database"}, "values": {"bulk_modulus_in_GPa": 147, "shear_modulus_in_GPa": 115, "Young's_modulus_in_GPa": 274}, "notes_on_the_results": {"notes": ["Elastic constants in GPa (atoms relaxed under strains of about 2%, x along a and y in the plane of a and b): C₁₁ = 323, C₁₂ = 29.0, C₁₃ = 83.3, C₂₂ = 325, C₂₃ = 26.7, C₃₃ = 410, C₄₄ = 71.4, C₅₅ = 106, C₆₆ = 118.", "A polycrystal, by Hill's mean: bulk modulus 147 GPa, shear modulus 115 GPa, Young's modulus 274 GPa, Poisson's ratio 0.19."]}, "run_times": {"this_calculation": ["The learned potential PET-OMat, finite-difference Hessian to precondition DFT's relaxation, 6 runs (6 atoms): 8 to 9 s each on 4 vCPUs (AMD EPYC), summing to 51 s.", "VASP, BEEF-vdW relaxation in a fixed cell for the elastic constants, 6 runs (6 atoms, 14×14×14 k-mesh, 3 steps): 7.0 to 12 min each on 16 vCPUs, summing to 49 min.", "Together these used 13 vCPU-hours."]}}